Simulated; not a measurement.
{"material": "amorphous Zn₀.₆Ti₀.₄O₁.₄ on Si", "family": "amorphous insulators on silicon, germanium and other cubic channels", "design": {"channel": "Si", "host": "Zn", "guest": "Ti", "share": 0.4, "nitrogen": 0}, "what": "one periodic stack of amorphous Zn₀.₆Ti₀.₄O₁.₄ and Si(001), with two interfaces", "formula": "Ti22Zn33O93Si88", "method": "A stack is periodic, with two abrupt interfaces on Si(001), and has no native oxide, interlayer, hydrogen or fixed charge. The insulator has just enough extra anions to take the electrons of the faces' cut bonds. The insulator was melted and quenched between the faces by the learned potential PET-MAD, with every mass set to 25 u, under restraints that keep the channel whole, its back bonds free of anions, the anions apart and the film unpolarised. Then r²SCAN relaxed it for up to about eight steps at one k-point, with the channel's inner planes held, and lined up the two sides by the potentials at their atoms. The insulator's edges are medians over 6 cells of the glass alone, which PET-MAD quenched and r²SCAN relaxed. They are from PBE0 with 1/ε∞ of exact exchange, in one snapshot of PET-MAD's zero-point and 300 K vibrations. The channel's edges are HSE06's at r²SCAN's lattice, with the valence edge raised as spin–orbit coupling raises r²SCAN's. The code is our DFT code, but for the channel's lattice and spin–orbit shift and the glass's ε∞, which are VASP's.", "check_against_measurements": {"summary": "This method failed its check, against internal photoemission from one group on 12 channels and photoemission from seven groups on silicon. Between channels, a change in the insulator's conduction edge over the channel's valence edge was 0.68 eV off (root mean square), where 0.5 was allowed and predicting no change gives 0.70. A change of insulator was 0.69 eV off for electrons, against 0.64, and 0.87 for holes, against 0.92. Without silica, both were about twice as far off as predicting no change. Against internal photoemission, the conduction edges of insulators other than silica lay 0.5 eV too low on silicon, on average, and 0.5 eV too high on germanium. Barriers for holes were 0.7 eV too high on average, and Al₂O₃'s and HfO₂'s on silicon 0.9 to 2.3 eV too high. Nine of the alloy channels weren't compared, SiGe among them. The channel's gap, which the barrier for electrons subtracts, is unchecked, as are the density, the permittivity and the bonds.", "properties": {}}, "caveats": ["The potential feels no long-range field, and it sets where the ions near the interface end up, and so the interface's dipole. Melting eight pairs again in r²SCAN moved their mean barriers by up to 0.7 eV, and the standard errors leave that out.", "A stack has a gap if r²SCAN gives it over 0.3 eV at its one k-point. The others are averaged in, and the mean is unsound if they are the majority.", "By our own rule, a cell is partly crystallised if its cations' strongest Bragg peak is over half a perfect crystal's. Glassy ones have 0.15 to 0.4 of it, and some lie between.", "The hybrid's gaps of these glasses can miss those of real films by about 2 eV either way. Silica's is 9.9 eV against a measured 8.9 (Afanas'ev and Stesmans, 2000)."], "this_stack": {"electron_barrier_ev": 0.395, "hole_barrier_ev": 3.288, "r2scan_gap_at_one_k_point_ev": 0.557}, "mean_of_all_stacks": {"electron_barrier_ev": 0.514, "hole_barrier_ev": 3.17, "percent_with_a_gap": 100.0}, "partly_crystallised": false, "strongest_bragg_peak_of_the_cations": 0.243, "mean_atom_of_the_channel_faces": {"bonds_to_insulator_anions": 2.0, "bonds_to_insulator_cations": 0.0, "bonds_along_the_face": 0.0, "share_with_under_four_bonds": 0.0}, "largest_force_left_ev_angstrom": 0.101, "quench_ps": 15.3, "structure_from_learned_potential": {"lattice_angstrom": [[10.88, 0.0, 0.0], [0.0, 10.88, 0.0], [0.0, 0.0, 31.486]], "sites_fractional": [["Si", 0.9861, 0.9619, 0.4351], ["Si", 0.2734, 0.2685, 0.4303], ["Si", 0.9654, 0.4861, 0.4332], ["Si", 0.2709, 0.7608, 0.4359], ["Si", 0.4751, 0.9714, 0.4369], ["Si", 0.7801, 0.2656, 0.4332], ["Si", 0.4898, 0.4733, 0.4316], ["Si", 0.7678, 0.7659, 0.4288], ["Si", 0.1209, 0.3787, 0.3922], ["Si", 0.3749, 0.1164, 0.3907], ["Si", 0.1285, 0.8643, 0.3902], ["Si", 0.3817, 0.624, 0.3913], ["Si", 0.6334, 0.3682, 0.3896], ["Si", 0.8862, 0.1185, 0.3922], ["Si", 0.6218, 0.8768, 0.3903], ["Si", 0.8707, 0.623, 0.386], ["Si", 0.0021, 0.2496, 0.3472], ["Si", 0.2471, 0.997, 0.3466], ["Si", 0.0022, 0.7466, 0.3452], ["Si", 0.2489, 0.5026, 0.3477], ["Si", 0.5009, 0.245, 0.347], ["Si", 0.7496, 0.0036, 0.3474], ["Si", 0.501, 0.7496, 0.3463], ["Si", 0.7466, 0.4975, 0.3446], ["Si", 0.125, 0.125, 0.3023], ["Si", 0.375, 0.375, 0.3023], ["Si", 0.125, 0.625, 0.3023], ["Si", 0.375, 0.875, 0.3023], ["Si", 0.625, 0.125, 0.3023], ["Si", 0.875, 0.375, 0.3023], ["Si", 0.625, 0.625, 0.3023], ["Si", 0.875, 0.875, 0.3023], ["Si", 0.0, 0.0, 0.2592], ["Si", 0.25, 0.25, 0.2592], ["Si", 0.0, 0.5, 0.2592], ["Si", 0.25, 0.75, 0.2592], ["Si", 0.5, 0.0, 0.2592], ["Si", 0.75, 0.25, 0.2592], ["Si", 0.5, 0.5, 0.2592], ["Si", 0.75, 0.75, 0.2592], ["Si", 0.125, 0.375, 0.216], ["Si", 0.375, 0.125, 0.216], ["Si", 0.125, 0.875, 0.216], ["Si", 0.375, 0.625, 0.216], ["Si", 0.625, 0.375, 0.216], ["Si", 0.875, 0.125, 0.216], ["Si", 0.625, 0.875, 0.216], ["Si", 0.875, 0.625, 0.216], ["Si", 0.0, 0.25, 0.1728], ["Si", 0.25, 0.0, 0.1728], ["Si", 0.0, 0.75, 0.1728], ["Si", 0.25, 0.5, 0.1728], ["Si", 0.5, 0.25, 0.1728], ["Si", 0.75, 0.0, 0.1728], ["Si", 0.5, 0.75, 0.1728], ["Si", 0.75, 0.5, 0.1728], ["Si", 0.125, 0.125, 0.1296], ["Si", 0.375, 0.375, 0.1296], ["Si", 0.125, 0.625, 0.1296], ["Si", 0.375, 0.875, 0.1296], ["Si", 0.625, 0.125, 0.1296], ["Si", 0.875, 0.375, 0.1296], ["Si", 0.625, 0.625, 0.1296], ["Si", 0.875, 0.875, 0.1296], ["Si", 0.9987, 0.0036, 0.0847], ["Si", 0.2466, 0.2486, 0.0862], ["Si", 0.0007, 0.5033, 0.0856], ["Si", 0.2474, 0.7493, 0.0854], ["Si", 0.5023, 0.001, 0.0848], ["Si", 0.7491, 0.2482, 0.0855], ["Si", 0.5022, 0.5026, 0.0863], ["Si", 0.7454, 0.7529, 0.0846], ["Si", 0.1245, 0.3751, 0.0423], ["Si", 0.3718, 0.1247, 0.043], ["Si", 0.124, 0.8771, 0.0416], ["Si", 0.3769, 0.626, 0.0426], ["Si", 0.626, 0.3766, 0.0432], ["Si", 0.8719, 0.1266, 0.0395], ["Si", 0.6271, 0.8816, 0.0379], ["Si", 0.8725, 0.6273, 0.0422], ["Si", 0.9803, 0.2723, 0.9981], ["Si", 0.2716, 0.9784, 0.9982], ["Si", 0.975, 0.7751, 0.9997], ["Si", 0.2777, 0.4737, 0.0011], ["Si", 0.4819, 0.2674, 0.002], ["Si", 0.7697, 0.9897, 0.9905], ["Si", 0.4778, 0.7715, 0.9985], ["Si", 0.7725, 0.4775, 0.9993], ["O", 0.9239, 0.9999, 0.6208], ["Ti", 0.8132, 0.1187, 0.6091], ["Zn", 0.1153, 0.6159, 0.8215], ["O", 0.3728, 0.8729, 0.9847], ["Ti", 0.7821, 0.6467, 0.6039], ["Zn", 0.8464, 0.3971, 0.8884], ["Ti", 0.8752, 0.5559, 0.6977], ["O", 0.7784, 0.7531, 0.5586], ["O", 0.1124, 0.7756, 0.7929], ["O", 0.2596, 0.9385, 0.5677], ["O", 0.8762, 0.3753, 0.9832], ["O", 0.0357, 0.3133, 0.7531], ["Zn", 0.6231, 0.1673, 0.9135], ["O", 0.5022, 0.8118, 0.7628], ["O", 0.6288, 0.6225, 0.6196], ["O", 0.5299, 0.5038, 0.4803], ["Ti", 0.1985, 0.2915, 0.5303], ["Ti", 0.4176, 0.2882, 0.7053], ["Zn", 0.0711, 0.892, 0.8418], ["O", 0.4398, 0.1249, 0.6061], ["O", 0.2073, 0.2391, 0.8888], ["Zn", 0.2765, 0.791, 0.7689], ["Ti", 0.1955, 0.325, 0.7688], ["Zn", 0.477, 0.9863, 0.7403], ["O", 0.2895, 0.7101, 0.7135], ["O", 0.0248, 0.0327, 0.7993], ["Ti", 0.4894, 0.2923, 0.5932], ["Ti", 0.5421, 0.7283, 0.8096], ["Ti", 0.6134, 0.4302, 0.8453], ["Zn", 0.4723, 0.7233, 0.7095], ["O", 0.3698, 0.6782, 0.627], ["O", 0.9903, 0.5655, 0.4765], ["O", 0.191, 0.1597, 0.6427], ["O", 0.8512, 0.2465, 0.5727], ["O", 0.573, 0.5553, 0.7917], ["O", 0.1489, 0.1418, 0.5531], ["Ti", 0.4781, 0.5558, 0.6363], ["O", 0.7055, 0.6954, 0.4676], ["O", 0.535, 0.0281, 0.4807], ["O", 0.2169, 0.9857, 0.8594], ["O", 0.1928, 0.6571, 0.8793], ["O", 0.7511, 0.547, 0.8687], ["Ti", 0.8254, 0.6911, 0.8462], ["Zn", 0.3906, 0.4962, 0.7936], ["O", 0.3005, 0.2872, 0.5796], ["O", 0.8727, 0.3751, 0.4534], ["O", 0.3828, 0.3689, 0.4354], ["O", 0.9859, 0.0463, 0.8915], ["O", 0.3684, 0.8708, 0.4509], ["Zn", 0.7229, 0.81, 0.6965], ["O", 0.7415, 0.0303, 0.9413], ["O", 0.5143, 0.5605, 0.6927], ["O", 0.2911, 0.9736, 0.7479], ["Zn", 0.9694, 0.7335, 0.7584], ["Zn", 0.6704, 0.88, 0.5689], ["Ti", 0.6971, 0.1848, 0.783], ["O", 0.5585, 0.0913, 0.7798], ["Zn", 0.1506, 0.9789, 0.5233], ["Zn", 0.7748, 0.622, 0.513], ["O", 0.8794, 0.8816, 0.98], ["O", 0.2084, 0.6936, 0.4766], ["O", 0.6695, 0.0661, 0.6424], ["Zn", 0.9282, 0.134, 0.8394], ["O", 0.7286, 0.2053, 0.4771], ["Zn", 0.8991, 0.4155, 0.791], ["Ti", 0.4331, 0.5347, 0.5274], ["Zn", 0.8931, 0.3705, 0.5312], ["O", 0.8433, 0.2338, 0.6567], ["Zn", 0.6666, 0.2223, 0.6792], ["O", 0.579, 0.3144, 0.7241], ["O", 0.6754, 0.3261, 0.887], ["O", 0.7154, 0.0472, 0.5569], ["O", 0.8349, 0.7706, 0.6442], ["Ti", 0.1231, 0.1168, 0.916], ["O", 0.8099, 0.1435, 0.7416], ["O", 0.9428, 0.7993, 0.867], ["O", 0.0103, 0.4777, 0.9016], ["O", 0.5479, 0.1949, 0.9656], ["O", 0.0491, 0.9994, 0.4787], ["O", 0.7477, 0.6443, 0.7176], ["O", 0.7385, 0.7657, 0.9019], ["Zn", 0.0826, 0.6034, 0.6188], ["O", 0.2216, 0.5299, 0.9574], ["O", 0.4047, 0.3648, 0.6536], ["O", 0.3182, 0.9602, 0.6533], ["O", 0.8723, 0.8659, 0.4443], ["O", 0.7532, 0.0973, 0.8293], ["O", 0.2622, 0.2146, 0.8045], ["O", 0.3196, 0.4268, 0.7404], ["Ti", 0.6436, 0.6433, 0.918], ["O", 0.5213, 0.892, 0.5988], ["Ti", 0.1325, 0.5712, 0.5116], ["O", 0.8808, 0.5257, 0.6377], ["O", 0.0938, 0.6353, 0.5601], ["O", 0.9284, 0.5986, 0.8069], ["Zn", 0.9179, 0.2656, 0.711], ["O", 0.5588, 0.8782, 0.6879], ["O", 0.7085, 0.3498, 0.8015], ["O", 0.8046, 0.5098, 0.5577], ["O", 0.8901, 0.8626, 0.7189], ["O", 0.53, 0.712, 0.955], ["O", 0.4718, 0.4668, 0.5806], ["O", 0.0285, 0.7109, 0.9571], ["Ti", 0.9668, 0.8794, 0.6603], ["Zn", 0.2585, 0.7913, 0.6595], ["Zn", 0.9416, 0.015, 0.747], ["Zn", 0.1059, 0.3624, 0.8618], ["O", 0.0757, 0.9977, 0.6966], ["Zn", 0.2234, 0.3369, 0.6365], ["O", 0.7153, 0.7622, 0.8122], ["O", 0.5056, 0.8548, 0.8499], ["O", 0.4279, 0.6904, 0.5351], ["O", 0.0414, 0.2125, 0.9561], ["O", 0.2355, 0.2277, 0.4781], ["Zn", 0.3757, 0.8049, 0.5759], ["O", 0.1555, 0.4842, 0.6536], ["O", 0.38, 0.3717, 0.9866], ["O", 0.4572, 0.1233, 0.6922], ["Ti", 0.232, 0.0575, 0.6954], ["O", 0.0223, 0.6066, 0.7181], ["O", 0.2179, 0.0268, 0.953], ["O", 0.6289, 0.317, 0.6234], ["O", 0.361, 0.6697, 0.8102], ["Zn", 0.2063, 0.0489, 0.7987], ["Zn", 0.361, 0.6341, 0.8722], ["Zn", 0.6378, 0.491, 0.7377], ["O", 0.7187, 0.5385, 0.9564], ["Zn", 0.3687, 0.2292, 0.8564], ["Ti", 0.5131, 0.9953, 0.6444], ["Zn", 0.5981, 0.0047, 0.836], ["O", 0.18, 0.4512, 0.8124], ["O", 0.4556, 0.3771, 0.838], ["Zn", 0.2024, 0.555, 0.7073], ["O", 0.0658, 0.3907, 0.5276], ["O", 0.4872, 0.1039, 0.8752], ["O", 0.2781, 0.4696, 0.5171], ["Zn", 0.3797, 0.958, 0.8732], ["O", 0.8285, 0.4208, 0.7271], ["O", 0.9415, 0.3125, 0.8421], ["O", 0.2538, 0.2164, 0.7195], ["Ti", 0.1042, 0.5963, 0.924], ["Zn", 0.7983, 0.3778, 0.6137], ["O", 0.0862, 0.7759, 0.6433], ["Ti", 0.6291, 0.1288, 0.5149], ["O", 0.5422, 0.2495, 0.5394], ["Zn", 0.859, 0.9131, 0.9095], ["Ti", 0.2692, 0.0972, 0.5965], ["O", 0.5273, 0.5923, 0.8759]]}, "structure_after_r2scan": {"lattice_angstrom": [[10.88, 0.0, 0.0], [0.0, 10.88, 0.0], [0.0, 0.0, 31.486]], "sites_fractional": [["Si", 0.9872, 0.9672, 0.4338], ["Si", 0.2732, 0.2728, 0.4294], ["Si", 0.9644, 0.4915, 0.4329], ["Si", 0.2713, 0.7636, 0.4352], ["Si", 0.4736, 0.9747, 0.4361], ["Si", 0.7808, 0.2685, 0.4322], ["Si", 0.4888, 0.4765, 0.4307], ["Si", 0.769, 0.7704, 0.4291], ["Si", 0.1209, 0.3832, 0.3925], ["Si", 0.3733, 0.1193, 0.3906], ["Si", 0.1285, 0.8661, 0.39], ["Si", 0.3819, 0.6267, 0.391], ["Si", 0.633, 0.3707, 0.3897], ["Si", 0.886, 0.1213, 0.3917], ["Si", 0.6212, 0.8789, 0.3907], ["Si", 0.869, 0.6267, 0.3857], ["Si", 0.0026, 0.252, 0.347], ["Si", 0.2477, 0.9974, 0.3462], ["Si", 0.0029, 0.7477, 0.3449], ["Si", 0.2499, 0.5044, 0.3473], ["Si", 0.5012, 0.246, 0.3468], ["Si", 0.7497, 0.0043, 0.3473], ["Si", 0.5021, 0.7513, 0.3461], ["Si", 0.7475, 0.4984, 0.3443], ["Si", 0.125, 0.125, 0.3023], ["Si", 0.375, 0.375, 0.3023], ["Si", 0.125, 0.625, 0.3023], ["Si", 0.375, 0.875, 0.3023], ["Si", 0.625, 0.125, 0.3023], ["Si", 0.875, 0.375, 0.3023], ["Si", 0.625, 0.625, 0.3023], ["Si", 0.875, 0.875, 0.3023], ["Si", 0.0, 0.0, 0.2592], ["Si", 0.25, 0.25, 0.2592], ["Si", 0.0, 0.5, 0.2592], ["Si", 0.25, 0.75, 0.2592], ["Si", 0.5, 0.0, 0.2592], ["Si", 0.75, 0.25, 0.2592], ["Si", 0.5, 0.5, 0.2592], ["Si", 0.75, 0.75, 0.2592], ["Si", 0.125, 0.375, 0.216], ["Si", 0.375, 0.125, 0.216], ["Si", 0.125, 0.875, 0.216], ["Si", 0.375, 0.625, 0.216], ["Si", 0.625, 0.375, 0.216], ["Si", 0.875, 0.125, 0.216], ["Si", 0.625, 0.875, 0.216], ["Si", 0.875, 0.625, 0.216], ["Si", 0.0, 0.25, 0.1728], ["Si", 0.25, 0.0, 0.1728], ["Si", 0.0, 0.75, 0.1728], ["Si", 0.25, 0.5, 0.1728], ["Si", 0.5, 0.25, 0.1728], ["Si", 0.75, 0.0, 0.1728], ["Si", 0.5, 0.75, 0.1728], ["Si", 0.75, 0.5, 0.1728], ["Si", 0.125, 0.125, 0.1296], ["Si", 0.375, 0.375, 0.1296], ["Si", 0.125, 0.625, 0.1296], ["Si", 0.375, 0.875, 0.1296], ["Si", 0.625, 0.125, 0.1296], ["Si", 0.875, 0.375, 0.1296], ["Si", 0.625, 0.625, 0.1296], ["Si", 0.875, 0.875, 0.1296], ["Si", 0.9993, 0.0023, 0.0849], ["Si", 0.247, 0.2477, 0.0867], ["Si", 0.0004, 0.5033, 0.0859], ["Si", 0.2476, 0.7489, 0.0856], ["Si", 0.5017, 0.0009, 0.0852], ["Si", 0.7488, 0.2483, 0.0857], ["Si", 0.5023, 0.5021, 0.0864], ["Si", 0.746, 0.7525, 0.0848], ["Si", 0.1246, 0.3749, 0.0432], ["Si", 0.3708, 0.1232, 0.0432], ["Si", 0.1241, 0.8758, 0.0414], ["Si", 0.3764, 0.6252, 0.0427], ["Si", 0.6248, 0.3755, 0.0432], ["Si", 0.871, 0.1246, 0.04], ["Si", 0.6267, 0.8808, 0.0384], ["Si", 0.8716, 0.6261, 0.0421], ["Si", 0.9788, 0.2725, 0.0006], ["Si", 0.2728, 0.9762, 0.9987], ["Si", 0.9754, 0.7724, 0.0001], ["Si", 0.2778, 0.4718, 0.0023], ["Si", 0.4808, 0.2654, 0.0027], ["Si", 0.7696, 0.9868, 0.9916], ["Si", 0.4785, 0.7702, 0.9993], ["Si", 0.7711, 0.4763, 1.0], ["O", 0.9232, 0.0074, 0.6213], ["Ti", 0.8142, 0.1263, 0.6084], ["Zn", 0.1138, 0.6122, 0.8213], ["O", 0.374, 0.8713, 0.9843], ["Ti", 0.7875, 0.6539, 0.6024], ["Zn", 0.8451, 0.3956, 0.8905], ["Ti", 0.8762, 0.5568, 0.6979], ["O", 0.7906, 0.7608, 0.5581], ["O", 0.1132, 0.7705, 0.7921], ["O", 0.2655, 0.949, 0.565], ["O", 0.8748, 0.3735, 0.9843], ["O", 0.0303, 0.3133, 0.7546], ["Zn", 0.6231, 0.1604, 0.9147], ["O", 0.5019, 0.8119, 0.7618], ["O", 0.6326, 0.6309, 0.617], ["O", 0.5287, 0.5119, 0.4792], ["Ti", 0.1983, 0.2988, 0.5287], ["Ti", 0.4131, 0.291, 0.7047], ["Zn", 0.0727, 0.8866, 0.8419], ["O", 0.4417, 0.1315, 0.6061], ["O", 0.2055, 0.2341, 0.8884], ["Zn", 0.2774, 0.7897, 0.7686], ["Ti", 0.1925, 0.3233, 0.769], ["Zn", 0.4777, 0.9891, 0.7395], ["O", 0.292, 0.7111, 0.7126], ["O", 0.027, 0.0303, 0.8], ["Ti", 0.4915, 0.2982, 0.5915], ["Ti", 0.5429, 0.7255, 0.808], ["Ti", 0.6131, 0.4233, 0.8461], ["Zn", 0.4741, 0.7281, 0.7074], ["O", 0.3759, 0.6871, 0.6259], ["O", 0.9829, 0.5724, 0.4771], ["O", 0.1948, 0.1624, 0.6416], ["O", 0.8544, 0.2519, 0.5718], ["O", 0.5729, 0.5518, 0.7908], ["O", 0.1478, 0.1504, 0.5529], ["Ti", 0.4832, 0.5636, 0.6337], ["O", 0.7135, 0.7028, 0.47], ["O", 0.5359, 0.0319, 0.4802], ["O", 0.2248, 0.9699, 0.8545], ["O", 0.1916, 0.6501, 0.8789], ["O", 0.7494, 0.5414, 0.8673], ["Ti", 0.8236, 0.6875, 0.8461], ["Zn", 0.3925, 0.4919, 0.7936], ["O", 0.3042, 0.2914, 0.5776], ["O", 0.8743, 0.378, 0.4532], ["O", 0.3833, 0.3713, 0.437], ["O", 0.9902, 0.0409, 0.8931], ["O", 0.3671, 0.8747, 0.4511], ["Zn", 0.726, 0.814, 0.6958], ["O", 0.7407, 0.0261, 0.9419], ["O", 0.519, 0.5654, 0.6902], ["O", 0.2914, 0.9726, 0.7463], ["Zn", 0.97, 0.7323, 0.7579], ["Zn", 0.6781, 0.8849, 0.5671], ["Ti", 0.703, 0.1771, 0.7848], ["O", 0.5616, 0.0887, 0.7801], ["Zn", 0.1546, 0.9895, 0.5208], ["Zn", 0.8061, 0.6307, 0.5114], ["O", 0.8788, 0.8788, 0.9802], ["O", 0.207, 0.6967, 0.4761], ["O", 0.6669, 0.0802, 0.642], ["Zn", 0.9318, 0.1286, 0.8413], ["O", 0.7336, 0.2109, 0.4777], ["Zn", 0.8985, 0.4113, 0.792], ["Ti", 0.4321, 0.5425, 0.526], ["Zn", 0.89, 0.3687, 0.5265], ["O", 0.8432, 0.2433, 0.6559], ["Zn", 0.6672, 0.24, 0.6761], ["O", 0.5748, 0.3186, 0.7212], ["O", 0.6742, 0.3203, 0.8873], ["O", 0.7173, 0.0533, 0.5566], ["O", 0.835, 0.7786, 0.6436], ["Ti", 0.1198, 0.1194, 0.9192], ["O", 0.8153, 0.1409, 0.7431], ["O", 0.9405, 0.7979, 0.866], ["O", 0.0083, 0.4752, 0.9026], ["O", 0.5428, 0.1927, 0.9652], ["O", 0.0487, 0.0093, 0.4776], ["O", 0.7514, 0.649, 0.7171], ["O", 0.7387, 0.7581, 0.9011], ["Zn", 0.0786, 0.6054, 0.6181], ["O", 0.22, 0.527, 0.9582], ["O", 0.4035, 0.3636, 0.653], ["O", 0.3207, 0.9608, 0.6519], ["O", 0.8737, 0.8716, 0.4438], ["O", 0.7561, 0.0895, 0.8311], ["O", 0.2622, 0.2124, 0.8037], ["O", 0.3171, 0.4273, 0.7405], ["Ti", 0.6406, 0.6376, 0.9184], ["O", 0.5292, 0.8984, 0.5979], ["Ti", 0.1301, 0.5766, 0.5111], ["O", 0.886, 0.5339, 0.6375], ["O", 0.0905, 0.6403, 0.5596], ["O", 0.9282, 0.5949, 0.8071], ["Zn", 0.9144, 0.2665, 0.7114], ["O", 0.5633, 0.8842, 0.6873], ["O", 0.7083, 0.3425, 0.8017], ["O", 0.8136, 0.5146, 0.5578], ["O", 0.8952, 0.8631, 0.7185], ["O", 0.5321, 0.7107, 0.9556], ["O", 0.4696, 0.4732, 0.5794], ["O", 0.028, 0.7111, 0.9564], ["Ti", 0.9689, 0.8846, 0.6601], ["Zn", 0.2592, 0.7934, 0.6587], ["Zn", 0.9489, 0.0148, 0.7468], ["Zn", 0.1037, 0.3601, 0.8629], ["O", 0.078, 0.001, 0.6955], ["Zn", 0.2249, 0.3403, 0.6345], ["O", 0.7158, 0.7573, 0.811], ["O", 0.5097, 0.8482, 0.8497], ["O", 0.4268, 0.6977, 0.5345], ["O", 0.0389, 0.215, 0.9575], ["O", 0.2351, 0.2306, 0.4775], ["Zn", 0.381, 0.8166, 0.5745], ["O", 0.16, 0.489, 0.6519], ["O", 0.3804, 0.3712, 0.9871], ["O", 0.4469, 0.1234, 0.6926], ["Ti", 0.2364, 0.0605, 0.6942], ["O", 0.0243, 0.6027, 0.7186], ["O", 0.2193, 0.0253, 0.953], ["O", 0.6305, 0.3338, 0.6217], ["O", 0.3631, 0.6663, 0.8096], ["Zn", 0.2093, 0.0454, 0.7975], ["Zn", 0.3601, 0.6298, 0.8714], ["Zn", 0.6367, 0.4926, 0.7363], ["O", 0.7195, 0.5311, 0.9553], ["Zn", 0.3671, 0.2245, 0.8568], ["Ti", 0.5149, 0.0011, 0.6433], ["Zn", 0.5985, 0.0002, 0.8362], ["O", 0.1787, 0.4474, 0.8131], ["O", 0.4548, 0.3718, 0.8375], ["Zn", 0.2052, 0.5562, 0.7062], ["O", 0.064, 0.3959, 0.5259], ["O", 0.4872, 0.0983, 0.875], ["O", 0.2762, 0.476, 0.5172], ["Zn", 0.3828, 0.9513, 0.8738], ["O", 0.8238, 0.4225, 0.7266], ["O", 0.9394, 0.308, 0.8438], ["O", 0.247, 0.2194, 0.7191], ["Ti", 0.1041, 0.5935, 0.9248], ["Zn", 0.8037, 0.3879, 0.6105], ["O", 0.0866, 0.7789, 0.6432], ["Ti", 0.6313, 0.1318, 0.5137], ["O", 0.5444, 0.2532, 0.5385], ["Zn", 0.8599, 0.9066, 0.9107], ["Ti", 0.2708, 0.1054, 0.5944], ["O", 0.5246, 0.583, 0.877]]}, "definitions": "The barrier for holes is the channel's valence edge less the insulator's, and that for electrons is the insulator's conduction edge less the channel's. By our own rule, the glass's valence edge passes over one filled level for every 20 anions, which in oxides usually puts it 0.2 to 0.7 eV under the highest, and with nitrogen can put it further. Its conduction edge passes over up to as many empty levels that are spread over fewer than ten atoms.", "run_times": ["r²SCAN and HSE06 on the channel's crystal in our DFT code (8 atoms): 26 s on 16 vCPUs (Intel Xeon).", "melt, quench and vibrations of the glass with PET-MAD, 6 runs (120 atoms): 2,623 to 2,769 s each on 4 vCPUs (AMD EPYC).", "r²SCAN relaxation of the glass in our DFT code, 6 runs (120 atoms): 228 to 1,535 s each on 16 vCPUs (AMD EPYC, Intel Xeon).", "levels of the glass in our DFT code, once with HSE06 and twice with dielectric-dependent PBE0, 6 runs (120 atoms): 412 to 1,030 s each on 16 vCPUs (AMD EPYC, Intel Xeon).", "melt and quench of the insulator on the channel with PET-MAD, 10 runs (236 atoms): 575 to 1,699 s each on 16 vCPUs (AMD EPYC, Intel Xeon).", "r²SCAN relaxation of the stack in our DFT code, 10 runs (236 atoms): 108 to 435 s each on 16 vCPUs (AMD EPYC, Intel Xeon)."]}